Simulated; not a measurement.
{"step": "CCHCHCCHCHC* → CCHCHCCHCC* + H*", "face": "Rh(211)", "about": "Part of a network of reactions for the thermal atomic layer deposition of Rh on itself. The slab was cut from the crystal at rev-vdW-DF2's lattice (a = 3.811 Å), and is 8.4 Å thick, with its lowest 50% of atoms held. It has (111) terraces three atoms wide, between (100) steps. In rev-vdW-DF2's tests of this slab with Cl, CO and an adatom, a finer k-mesh than the energies' moved an energy of adsorption by up to 0.02 eV (1.3%), a wider cell (where the site was the same) by 0.006 eV (0.4%), and more held layers by 0.03 eV (1.7%), where the percentages are of those energies' mean size. The clean slab has no moment in rev-vdW-DF2, but r²SCAN+rVV10 has a magnetic state that is 2 meV an atom lower, which isn't used.", "method": "Plane-wave PAW DFT in our DFT code. rev-vdW-DF2 made the structures and vibrations, from starts that learned potentials proposed, and r²SCAN+rVV10, optB88-vdW and RPBE are single points on those structures. optB88-vdW is close kin to rev-vdW-DF2, so their agreement shows little, and RPBE has no dispersion, so it binds large fragments too weakly. A star marks what is adsorbed. Each fragment is alone in its cell on a clean face, where a film that grows is crowded and rough. Energies are electronic, with no zero-point energy unless they say so. The slab is Rh72, with its lowest 36 atoms held, in a cell of 1.07 nm² by 25 Å, with a dipole correction. Its k-mesh is 2×2 shifted for structures and 3×3 for energies, which are extrapolated from a Gaussian smearing of 0.2 eV. Each energy had a search for lower electronic states. rev-vdW-DF2's also tested for a magnet, and the other methods have spin only where it found one. Wavenumbers are with the slab held still, so by the reduced mass the stretch of a bond to one of its atoms is too low, by up to about half where that atom is much the lighter. Reactants and products are each at their lowest found, and apart, from runs that aren't among those timed here. Atoms count as bonded within 1.22 times the sum of their covalent radii plus 0.1 Å, and hollows of different stacking aren't told apart.", "search": "The learned potential PET-MAD began 18 scans and 40 guesses with the bonds half made, and refined the lowest, which it also tried at 24 other places. Another learned potential climbed from 32 copies of the lowest tops. DFT tried 1 of the lowest paths, and a lower one may exist. Moves between sites and conformers are taken to be faster than the step. One calculator jumped between all these structures, which is the likely cause of any warning on its trajectory's energy.", "known_errors": ["Against 15 barriers of small molecules on Ru, Rh, Ir and NiAl, derived from measurements (three are those of functionals that match molecular beams, one of them RPBE), the mean absolute error was 0.41 eV (46% of the mean size) in rev-vdW-DF2, 0.50 (55%) in r²SCAN+rVV10, 0.35 (39%) in optB88-vdW and 0.16 (18%) in RPBE. On average rev-vdW-DF2 put the 7 from the gas 0.56 eV (77%) too low, the 5 splittings on the surface 0.29 eV (31%) too low and the 3 recombinations 0.28 eV (22%) too high. In rev-vdW-DF2, 29 differences between them of over 0.2 eV (0.87 on average) were 58% off, and 86% had the right sign. So rev-vdW-DF2 missed our pass mark (0.2 eV and 25%, with differences under 50% off and 85% right in sign). RPBE met it. Trends between faces are barely tested. No measured case had a halogen, a precursor or a large ligand, or was on Mo or a silicide.", "A random 162 steps were searched again on PET-MAD alone, about three times as hard and from another seed. In rev-vdW-DF2 its top was over 0.1 eV lower (about 14% of a typical barrier) in 24, and that much higher in 11. Only 10 of the lower ones were converged saddles that lead to the products, and those were at most 0.5 eV lower.", "As a test of the program alone, VASP made r²SCAN+rVV10 single points on the same structures for 1099 steps of smaller fragments without spin. Its barriers differed from our DFT code's by a mean 0.004 eV (0.6% of their mean size), and by at most 0.03."], "outcome": "The top is a saddle that was converged on DFT's forces, with a negative curvature along its mode. DFT relaxations from its two sides gave the structures before and after it. Those could stop at 0.05 eV/Å, so either may be a shelf and no true minimum.", "top_above_the_reactants_eV": {"rev-vdW-DF2": 1.23, "r²SCAN+rVV10": 1.23, "optB88-vdW": 1.34, "RPBE": 1.35, "range": "0.12 eV, 9% of their mean size (0.11 eV without RPBE)"}, "reaction_energy_eV": {"rev-vdW-DF2": 0.64, "r²SCAN+rVV10": 0.53, "optB88-vdW": 0.77, "RPBE": 0.77, "range": "0.24 eV, 35% of their mean size (0.24 eV without RPBE)", "signs": "agree"}, "rates": {"about": "By transition-state theory, at kT/h over the highest in free energy of the top and the two sides, with no tunnelling, diffusion or count of equivalent paths. Where two fragments meet, a constant is per site, and is to be multiplied by both coverages. The adsorbate's atoms vibrate harmonically on a rigid slab, with imaginary modes and those under 50 cm⁻¹ raised to that, which understates the entropy of what is loosely bound.", "°C": [200, 300, 400], "forward": {"rev-vdW-DF2_zero_point_change_to_the_top_eV": -0.19, "rev-vdW-DF2_prefactor_over_the_top_at_300_°C_per_s": "1.2e+13", "log10_rate_constant_per_s": {"rev-vdW-DF2": [2.0, 4.0, 5.4], "r²SCAN+rVV10": [2.0, 4.0, 5.4], "optB88-vdW": [0.8, 3.0, 4.6], "RPBE": [0.7, 2.9, 4.5], "range": [1.3, 1.1, 0.9], "range_without_RPBE": [1.2, 1.0, 0.8]}}, "backward": {"rev-vdW-DF2_zero_point_change_to_the_top_eV": -0.03, "rev-vdW-DF2_prefactor_over_the_top_at_300_°C_per_s": "5.7e+12", "log10_rate_constant_per_s": {"rev-vdW-DF2": [6.8, 7.9, 8.6], "r²SCAN+rVV10": [5.6, 6.9, 7.8], "optB88-vdW": [6.9, 8.0, 8.7], "RPBE": [6.8, 7.9, 8.6], "range": [1.3, 1.1, 0.9], "range_without_RPBE": [1.3, 1.1, 0.9]}}}, "in_rev-vdW-DF2": {"apart": {"CCHCHCCHCHC*": "C to 3 Rh (×2); C to 1 Rh (×4); C to 2 Rh", "CCHCHCCHCC*": "C to 4 Rh; C to 2 Rh (×2); C to 1 Rh (×3); C to 3 Rh", "H*": "H to 2 Rh"}, "along_the_path": {"before": {"eV_against_the_top_on_the_structures_mesh": -1.23, "parting_C9–H10_Å": 1.1, "bonded": "C to 3 Rh (×2); C to 1 Rh (×4); C to 2 Rh"}, "top": {"eV_against_the_top_on_the_structures_mesh": 0.0, "parting_C9–H10_Å": 1.6, "bonded": "C to 3 Rh (×2); C to 1 Rh (×2); C to 2 Rh (×3); H to 1 Rh"}, "after": {"eV_against_the_top_on_the_structures_mesh": -0.47, "parting_C9–H10_Å": 2.76, "bonded": "C to 3 Rh (×2); C to 1 Rh (×2); C to 2 Rh (×3); H to 2 Rh"}}, "at_the_top": {"bonds_to_the_slab_Å": {"C1–Rh(s)": [1.99, 1.99, 2.0], "C2–Rh(s)": [2.29], "C4–Rh(s)": [2.43], "C6–Rh(s)": [2.05, 2.05], "C7–Rh(s)": [2.43, 2.44], "C9–Rh(s)": [2.1, 2.27], "H10–Rh(s)": [1.75], "C11–Rh(s)": [1.98, 2.04, 2.06]}, "own_bonds_Å": {"C1–C2": 1.45, "C2–C4": 1.44, "C4–C6": 1.46, "C6–C7": 1.44, "C7–C9": 1.46, "C9–C11": 1.4}, "bader_charge_e": -1.05, "bader_charges_e": {"C1": -0.33, "C2": -0.06, "C4": -0.08, "C6": -0.17, "C7": -0.07, "C9": -0.18, "C11": -0.32}, "work_function_eV": {"clean": 5.15, "with_it": 4.65}, "d_band_centre_of_the_bonded_atoms_when_clean_eV": -1.79, "largest_move_of_a_slab_atom_Å": 0.19, "wavenumbers_cm-1": "1105i 170 256 283 301 336 364 392 404 430 457 489 513 559 590 623 687 750 801 852 941 974 1085 1127 1158 1257 1303 1318 1358 1360 3005 3009 3024", "structure_Å": "C1 0.00 0.00 0.21; C2 -0.78 -0.74 1.19; H3 -0.22 -1.31 1.95; C4 -2.14 -0.42 1.47; H5 -2.51 -0.70 2.47; C6 -2.94 0.56 0.74; C7 -4.10 1.15 1.35; H8 -4.31 0.94 2.41; C9 -4.74 2.31 0.76; H10 -6.33 2.47 0.97; C11 -4.17 3.50 0.29; Rh(s) -0.61 -0.81 -1.50; Rh(s) 1.83 0.04 -0.59; Rh(s) -0.24 1.81 -0.59; Rh(s) -1.92 -2.41 0.11; Rh(s) -2.66 0.93 -1.26; Rh(s) -4.18 -0.91 0.03; Rh(s) -6.19 0.94 0.13; Rh(s) -4.76 2.62 -1.48; Rh(s) -4.47 5.25 -0.59; Rh(s) -2.32 3.52 -0.58"}}, "run_times": ["a search for a fragment's poses with the learned potential PET-MAD (83 atoms): 768 s on 16 vCPUs (AMD EPYC).", "a search for a step's saddles with the learned potential PET-MAD (83 atoms): 468 s on 16 vCPUs (AMD EPYC).", "rev-vdW-DF2 search for a saddle and its ends in our DFT code, with the learned potential PET-MAD choosing the steps (83 atoms): 495 s on 16 vCPUs (AMD EPYC).", "rev-vdW-DF2 relaxation of a slab in our DFT code (72 atoms): 34 s on 16 vCPUs (AMD EPYC).", "rev-vdW-DF2 single point on a slab in our DFT code, with a search for lower electronic states, 3 runs (72 to 83 atoms): 25 to 841 s each on 16 vCPUs (AMD EPYC, Intel Xeon).", "r²SCAN+rVV10 single point on a slab in our DFT code, with a search for lower electronic states, 2 runs (72 to 83 atoms): 122 to 266 s each on 16 vCPUs (AMD EPYC, Intel Xeon).", "optB88-vdW single point on a slab in our DFT code, with a search for lower electronic states, 2 runs (72 to 83 atoms): 38 to 110 s each on 16 vCPUs (AMD EPYC, Intel Xeon).", "RPBE single point on a slab in our DFT code, with a search for lower electronic states, 2 runs (72 to 83 atoms): 29 to 44 s each on 16 vCPUs (AMD EPYC).", "searches for saddles and their ends with a learned potential, and not DFT (83 atoms): 22 s on one shared H100.", "rev-vdW-DF2 force constants of an adsorbate by finite differences in our DFT code, 2 runs (83 atoms): 751 to 843 s each on 16 vCPUs (AMD EPYC, Intel Xeon)."]}